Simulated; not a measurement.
{"material": "amorphous SiO₂/largely crystalline HfO₂ with an oxide layer of 50% Nb and 50% Zr", "family": "dipole layers between amorphous silica and largely crystalline hafnia", "design": {"dopant": "Nb", "codopant": "Zr", "share": 50}, "added_cations_1e14_per_cm2": {"Nb": 3.63, "Zr": 3.63}, "method": "Learned potentials made this structure. NEP89 quenched the two films, and PET-MAD relaxed them, and then, with every mass set to 25 u, melted the middle of the stack at 5000 K, held it at 3200 K for 4.5 ps, cooled it to 1400 K in 9 ps and then to 100 K, and relaxed it. r²SCAN at 500 eV (PAW, Γ point, dipole correction) then relaxed it for up to 12 steps, towards 0.12 eV/Å. Atoms tagged 0 stayed where the potentials put them, and those tagged 2 moved as one body. The undoped stacks' and crystalline oxides' values were calculated beforehand in the DFT code, with the same PAW files. A threshold shift is the vacuum step of a blank, which is the same stack with a layer of HfO₂, less this stack's.", "check_against_measurements": "This method missed its check: for six elements, differences between mean shifts were 0.32 V off, where 0.25 was allowed and predicting no change gives 0.44. That supports a large change's direction, and not its size. The other quantities are unchecked. No measured shift was compared for Nb. No measured shift was compared for Zr.", "limits": "There is no silicon channel, gate metal or fixed charge, and the layer was put at the interface by hand. The potentials have no explicit long-range electrostatics. PET-MAD's energies favour large dipoles more than r²SCAN's do, so it probably exaggerates differences between layers. The slab's free faces can set its gap. The melt's height is fixed by an assumed volume for each oxide, which the added thickness mostly repeats.", "note": "This is one small glass. Its step scatters from glass to glass by 0.6 to 1.2 V, depending on the layer, so only the mean of many is a prediction. A state's shares are as the DFT code divides it among the atoms, and another division would give other shares.", "zero_of_the_shifts": "The blank only adds HfO₂ to HfO₂, which should shift nothing, yet its vacuum step lies 0.26 ± 0.05 V from that of the stack with no layer, for an unknown cause. So the zero of these shifts is unsure by about that much, and those from the blank were mostly more negative than the measured ones. This layer's mean shift is negative from the blank and positive from the stack with no layer, so the calculation doesn't show which way it moves a threshold.", "threshold_shift_of_all_cells_V": {"mean": -0.132, "standard_error": 0.067, "cells": 126, "mean_from_the_stack_with_no_layer": 0.133}, "r2SCAN": {"vacuum_step_hafnia_less_silica_eV": -0.788, "slab_gap_eV": 3.005, "highest_filled_state_shares": {"O": 0.94, "Si": 0.0, "Hf": 0.04, "Nb": 0.0, "Zr": 0.01}, "lowest_empty_state_shares": {"O": 0.33, "Si": 0.01, "Hf": 0.01, "Nb": 0.62, "Zr": 0.04}, "threshold_shift_V": -0.706, "largest_force_left_eV_per_angstrom": 0.208, "dopants": {"Nb": {"effective_coordination_number": 4.46, "oxygen_bond_angstrom": 1.915, "share_of_its_oxygens_on_Si": 0.12, "share_of_its_oxygens_on_Hf": 0.59}, "Zr": {"effective_coordination_number": 5.04, "oxygen_bond_angstrom": 2.071, "share_of_its_oxygens_on_Si": 0.1, "share_of_its_oxygens_on_Hf": 0.65}}, "Si_O_Si_bridges": 46, "oxygens_on_one_Si": 4, "O_O_bonds": 0}, "HSE06_on_that_structure": {"vacuum_step_hafnia_less_silica_eV": -0.838, "slab_gap_eV": 4.043}, "structure_from_the_learned_potentials": {"cell_angstrom": [10.5, 10.5, 30.0], "elements": "O Si Si O O Si Si O O Si O O Si O O O O O Si O O O O O O O O O Si O O Si O O O Si Si O O O Si O O O Si O O Si O O Si Si Si O Si O O O O Si O O Si Si Si O Si Si O O O O Hf Hf O Hf Hf O O O Hf Hf O O O O O O O O O O Hf O O O Hf Hf Hf O O O O O O Hf O Hf O O O O O O O O O Hf Hf Hf O O O Hf O O O Hf O O Hf Hf Hf O O Hf O O Hf O O Hf O Hf Nb O O O Nb Zr O O Zr Nb O O O O O O O O O O Nb O Zr O Zr O", "tags": "10001011111010010011000010101010111011110000100001011100011010100010011012111211221212221212222112122111222112121122222121111112121121222211112211111111111111111111111111", "positions_angstrom": [[10.21, 0.091, 10.163], [2.773, 7.508, 6.324], [5.548, 6.995, 7.128], [3.584, 1.217, 8.069], [2.586, 1.659, 10.591], [3.217, 6.475, 8.834], [10.422, 4.954, 10.81], [2.451, 2.434, 13.413], [4.191, 10.15, 10.38], [4.518, 9.88, 11.981], [8.274, 2.516, 9.457], [2.497, 7.604, 7.923], [2.238, 1.432, 12.162], [8.548, 8.969, 6.166], [0.393, 4.509, 6.902], [9.987, 8.85, 12.148], [6.854, 7.806, 7.64], [10.115, 5.268, 9.265], [3.865, 1.123, 9.679], [4.235, 8.516, 12.789], [9.142, 8.653, 8.736], [6.147, 5.694, 6.366], [2.276, 0.732, 5.936], [8.913, 0.657, 7.703], [1.398, 4.308, 10.992], [10.33, 0.14, 5.558], [9.932, 10.435, 17.136], [8.212, 4.478, 7.61], [10.049, 10.41, 11.778], [4.796, 1.503, 5.786], [9.238, 4.0, 11.399], [2.027, 4.667, 6.856], [2.905, 6.482, 10.431], [8.655, 0.409, 12.379], [5.153, 2.065, 10.003], [0.05, 9.358, 9.156], [5.365, 3.675, 9.781], [7.177, 2.267, 11.843], [6.038, 10.357, 12.267], [1.84, 8.008, 12.449], [6.69, 4.342, 7.067], [7.545, 0.778, 5.442], [4.416, 7.71, 6.172], [2.776, 3.269, 6.446], [7.261, 0.662, 11.604], [5.593, 3.934, 8.209], [2.401, 5.958, 5.888], [9.656, 5.201, 7.718], [9.346, 6.672, 7.107], [0.778, 0.772, 12.388], [8.824, 0.057, 6.171], [2.871, 5.017, 11.194], [0.56, 7.802, 11.555], [0.868, 8.268, 10.026], [1.202, 10.078, 6.264], [2.55, 5.073, 8.344], [4.798, 6.534, 8.488], [10.423, 6.329, 11.65], [4.026, 4.245, 10.397], [6.364, 1.635, 6.199], [6.673, 4.325, 10.503], [6.475, 1.238, 7.782], [7.894, 3.313, 10.83], [3.366, 1.736, 6.553], [7.773, 1.135, 8.765], [0.888, 9.844, 7.854], [2.86, 8.15, 13.686], [8.456, 7.984, 7.432], [6.737, 3.186, 5.954], [3.207, 4.996, 12.746], [7.372, 0.206, 10.04], [1.851, 8.677, 5.67], [2.834, 0.79, 19.364], [4.582, 2.247, 24.132], [8.488, 1.667, 19.845], [9.941, 0.582, 19.068], [2.714, 6.494, 18.374], [2.831, 1.098, 24.556], [1.119, 1.03, 15.432], [2.474, 9.463, 14.62], [2.828, 10.164, 23.028], [6.334, 10.163, 23.027], [0.824, 7.31, 18.646], [4.581, 3.5, 22.55], [3.123, 5.251, 16.576], [6.334, 8.79, 24.497], [9.832, 8.789, 24.508], [8.092, 8.752, 22.545], [1.274, 4.885, 18.838], [2.829, 6.351, 24.557], [6.457, 9.964, 20.836], [4.582, 0.775, 22.741], [9.829, 4.909, 23.033], [8.081, 6.028, 22.737], [6.332, 1.098, 24.555], [8.008, 4.457, 18.845], [7.822, 3.419, 20.509], [4.581, 7.497, 24.129], [4.532, 3.633, 20.425], [1.073, 8.751, 22.545], [8.084, 3.502, 22.548], [8.44, 7.389, 18.424], [6.364, 7.427, 20.526], [2.999, 2.26, 20.691], [1.08, 0.779, 22.74], [2.828, 4.911, 23.035], [4.58, 6.025, 22.742], [1.268, 3.613, 20.412], [2.684, 6.788, 14.52], [6.333, 3.539, 24.503], [0.944, 1.896, 19.358], [8.083, 0.778, 22.736], [9.801, 7.268, 20.632], [6.06, 2.28, 20.127], [1.08, 3.5, 22.553], [2.827, 8.791, 24.496], [6.331, 6.35, 24.555], [8.083, 2.245, 24.13], [6.331, 4.912, 23.032], [8.048, 3.835, 16.988], [4.582, 8.75, 22.545], [9.984, 9.905, 20.739], [2.844, 4.753, 20.987], [1.282, 9.554, 16.492], [9.828, 4.393, 20.73], [1.345, 9.918, 18.713], [6.043, 4.095, 16.517], [8.083, 7.497, 24.128], [4.695, 7.621, 18.406], [9.827, 3.537, 24.506], [6.536, 0.624, 19.057], [4.726, 8.495, 20.398], [1.078, 7.498, 24.129], [6.253, 4.64, 20.988], [9.828, 6.346, 24.557], [9.831, 10.159, 23.03], [9.831, 1.094, 24.558], [1.079, 6.026, 22.741], [8.071, 8.36, 20.352], [2.892, 7.452, 20.223], [10.418, 8.213, 16.022], [1.06, 8.468, 20.366], [2.831, 3.54, 24.508], [1.08, 2.244, 24.135], [10.376, 2.45, 15.521], [4.571, 10.181, 19.14], [3.248, 0.218, 16.656], [5.117, 8.183, 15.602], [4.334, 3.841, 17.195], [8.76, 8.746, 16.88], [3.458, 0.429, 12.72], [9.282, 5.344, 16.877], [9.807, 5.864, 18.834], [3.284, 1.078, 14.876], [9.997, 2.781, 17.243], [2.641, 8.139, 17.071], [2.699, 9.964, 20.914], [3.383, 2.944, 15.627], [7.906, 9.717, 15.345], [0.654, 4.006, 14.836], [4.084, 2.353, 18.324], [4.265, 4.916, 18.795], [8.5, 2.384, 15.118], [5.113, 1.037, 14.792], [4.512, 8.932, 17.032], [6.04, 10.238, 17.167], [6.976, 0.85, 15.697], [7.3, 1.854, 17.445], [2.505, 4.777, 14.598], [8.133, 9.808, 18.796]]}, "structure_after_r2SCAN": {"cell_angstrom": [10.5, 10.5, 30.0], "elements": "O Si Si O O Si Si O O Si O O Si O O O O O Si O O O O O O O O O Si O O Si O O O Si Si O O O Si O O O Si O O Si O O Si Si Si O Si O O O O Si O O Si Si Si O Si Si O O O O Hf Hf O Hf Hf O O O Hf Hf O O O O O O O O O O Hf O O O Hf Hf Hf O O O O O O Hf O Hf O O O O O O O O O Hf Hf Hf O O O Hf O O O Hf O O Hf Hf Hf O O Hf O O Hf O O Hf O Hf Nb O O O Nb Zr O O Zr Nb O O O O O O O O O O Nb O Zr O Zr O", "tags": "10001011111010010011000010101010111011110000100001011100011010100010011012111211221212221212222112122111222112121122222121111112121121222211112211111111111111111111111111", "positions_angstrom": [[10.319, 0.117, 10.159], [2.773, 7.508, 6.324], [5.548, 6.995, 7.128], [3.584, 1.217, 8.069], [2.666, 1.67, 10.578], [3.217, 6.475, 8.834], [10.426, 4.99, 10.819], [2.654, 2.582, 13.324], [4.329, 10.192, 10.337], [4.707, 9.96, 11.929], [8.268, 2.528, 9.434], [2.497, 7.604, 7.923], [2.443, 1.482, 12.178], [8.548, 8.969, 6.166], [0.393, 4.509, 6.902], [10.058, 8.935, 12.18], [6.854, 7.806, 7.64], [10.115, 5.268, 9.265], [3.931, 1.152, 9.662], [4.253, 8.621, 12.669], [9.142, 8.653, 8.736], [6.147, 5.694, 6.366], [2.276, 0.732, 5.936], [8.913, 0.657, 7.703], [1.423, 4.404, 11.042], [10.33, 0.14, 5.558], [10.547, 11.177, 16.943], [8.212, 4.478, 7.61], [10.225, 10.485, 11.786], [4.796, 1.503, 5.786], [9.264, 3.997, 11.38], [2.027, 4.667, 6.856], [2.922, 6.53, 10.414], [8.854, 0.599, 12.328], [5.203, 2.108, 9.985], [0.05, 9.358, 9.156], [5.379, 3.718, 9.792], [7.191, 2.272, 11.816], [6.258, 10.265, 12.247], [1.847, 7.913, 12.475], [6.69, 4.342, 7.067], [7.545, 0.778, 5.442], [4.416, 7.71, 6.172], [2.776, 3.269, 6.446], [7.414, 0.675, 11.606], [5.593, 3.934, 8.209], [2.401, 5.958, 5.888], [9.656, 5.201, 7.718], [9.346, 6.672, 7.107], [1.025, 0.729, 12.402], [8.824, 0.057, 6.171], [2.904, 5.097, 11.217], [0.555, 7.82, 11.574], [0.854, 8.258, 10.032], [1.202, 10.078, 6.264], [2.55, 5.073, 8.344], [4.798, 6.534, 8.488], [10.342, 6.378, 11.638], [4.045, 4.28, 10.43], [6.364, 1.635, 6.199], [6.702, 4.355, 10.496], [6.475, 1.238, 7.782], [7.912, 3.326, 10.813], [3.366, 1.736, 6.553], [7.773, 1.135, 8.765], [0.888, 9.844, 7.854], [2.914, 8.338, 13.613], [8.456, 7.984, 7.432], [6.737, 3.186, 5.954], [3.292, 5.214, 12.745], [7.463, 0.198, 10.042], [1.851, 8.677, 5.67], [3.489, 1.445, 19.313], [5.286, 2.958, 24.084], [9.086, 2.286, 19.803], [10.592, 1.301, 18.952], [3.387, 7.078, 18.406], [3.535, 1.81, 24.509], [2.022, 1.537, 15.666], [2.528, 9.661, 14.454], [3.533, 10.875, 22.981], [7.038, 10.874, 22.98], [1.517, 7.93, 18.638], [5.286, 4.211, 22.503], [3.667, 5.66, 16.571], [7.038, 9.501, 24.45], [10.536, 9.5, 24.461], [8.797, 9.463, 22.498], [1.937, 5.496, 18.776], [3.534, 7.062, 24.51], [7.129, 10.68, 20.778], [5.286, 1.486, 22.694], [10.533, 5.62, 22.986], [8.785, 6.739, 22.69], [7.037, 1.809, 24.508], [8.623, 5.09, 18.774], [8.528, 4.074, 20.449], [5.285, 8.208, 24.081], [5.27, 4.392, 20.433], [1.778, 9.462, 22.498], [8.788, 4.213, 22.501], [9.072, 8.025, 18.399], [7.049, 8.15, 20.529], [3.765, 2.994, 20.518], [1.785, 1.49, 22.692], [3.532, 5.622, 22.988], [5.284, 6.736, 22.695], [1.968, 4.288, 20.365], [2.986, 7.087, 14.602], [7.037, 4.25, 24.456], [1.608, 2.519, 19.448], [8.788, 1.489, 22.689], [10.483, 7.975, 20.613], [6.671, 3.016, 19.904], [1.784, 4.211, 22.505], [3.531, 9.502, 24.449], [7.035, 7.061, 24.508], [8.788, 2.956, 24.083], [7.035, 5.623, 22.985], [8.663, 4.426, 16.947], [5.287, 9.461, 22.498], [10.679, 10.622, 20.678], [3.538, 5.48, 20.921], [1.94, 9.967, 16.407], [10.5, 5.052, 20.643], [1.996, 10.586, 18.602], [6.697, 4.694, 16.389], [8.787, 8.208, 24.081], [5.385, 8.179, 18.424], [10.531, 4.248, 24.459], [7.187, 1.27, 18.978], [5.393, 9.189, 20.345], [1.782, 8.209, 24.082], [6.998, 5.334, 20.949], [10.532, 7.057, 24.51], [10.536, 10.87, 22.983], [10.535, 1.805, 24.51], [1.783, 6.737, 22.694], [8.772, 9.05, 20.329], [3.555, 8.146, 20.191], [10.92, 8.743, 16.194], [1.708, 9.148, 20.317], [3.535, 4.251, 24.46], [1.785, 2.956, 24.087], [10.926, 2.625, 15.81], [5.234, 10.826, 19.021], [4.115, 0.452, 16.206], [5.895, 8.495, 15.574], [4.984, 4.375, 17.076], [9.254, 9.45, 16.859], [3.827, 0.654, 12.682], [9.987, 5.872, 16.846], [10.451, 6.509, 18.718], [3.936, 1.658, 14.72], [10.446, 3.203, 17.477], [3.359, 8.618, 17.022], [3.414, 10.656, 20.866], [4.113, 3.495, 15.318], [8.562, 10.338, 15.179], [1.151, 4.189, 15.13], [4.55, 2.781, 17.923], [4.967, 5.425, 18.68], [9.148, 2.798, 15.145], [5.784, 1.597, 14.524], [5.28, 9.36, 16.92], [6.861, 10.613, 17.104], [7.548, 1.409, 15.572], [7.785, 2.446, 17.343], [2.866, 5.139, 14.675], [8.864, 10.474, 18.741]]}, "run_times": ["melt and quench of 2 cells with the learned potential PET-MAD, 64 runs (170 atoms): 2,002 to 7,638 s each on 4 vCPUs (AMD EPYC, Intel Xeon).", "r²SCAN relaxation, 128 runs (170 atoms): 120 to 1,322 s each on 16 vCPUs (AMD EPYC, Intel Xeon).", "HSE06 single point, 4 runs (170 atoms): 693 to 792 s each on 16 vCPUs (AMD EPYC)."]}